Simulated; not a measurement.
{"formula": "Rb2LiNp3O12", "space_group": "R-3m", "property": "band gap", "method": {"name": "HSE06, without phonons or spin–orbit coupling, but for the values that name the coupling", "program": "dft", "known_error": "In our three tests on gaps that end in an empty f level, HSE06 without spin–orbit coupling lay 0 to 1.1 eV above the measured optical gap."}, "notes": ["The change that spin–orbit coupling makes to the gap is from HSE06 made self-consistent with it."], "values": {"band_gap_eV": 2.8, "gap_type": "direct", "valence_top_at": "Γ", "conduction_bottom_at": "Γ", "least_direct_gap_eV": 2.8, "band_gap_with_spin_orbit_eV": 2.34, "least_direct_gap_with_spin_orbit_eV": 2.34}, "structure": {"cell": {"a": 7.872, "c": 17.176}, "sites": [["Rb", "6c", 0, 0, 0.376], ["Li", "3a", 0, 0, 0], ["Np", "9d", 0.5, 0, 0.5], ["O", "18h", 0.1302, 0.8698, 0.1936], ["O", "18h", 0.1279, 0.8721, 0.9341]], "relaxed_in": "r²SCAN", "starting_structure": "a calculated one from the Alexandria database"}, "ground_state": {"method": "r²SCAN", "program": "dft", "energy_above_hull_meV_per_atom": 53, "band_gap_eV": 1.19, "band_gap_with_spin_orbit_eV": 0.79, "magnetic_order": "none"}, "run_times": {"this_property": ["HSE06 single point (18 atoms, 4×4×4 k-mesh): 1.7 min on 16 vCPUs (Intel Xeon).", "HSE06 single point with band energies (18 atoms, 16 k-points, bands at 1 k-point): 40 s on 16 vCPUs (Intel Xeon).", "HSE06+SOC single point with band energies (18 atoms, 16 k-points, bands at 1 k-point): 8.2 min on 16 vCPUs (Intel Xeon).", "Together these used 2.8 vCPU-hours."]}}